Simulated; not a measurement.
{"formula": "FrCoTiOF5", "space_group": "Imma", "property": "refractive index and optical absorption", "method": {"name": "r²SCAN+U by independent particles, moved to HSE06's gap, without excitons, local fields, phonons or spin–orbit coupling", "program": "dft", "known_error": "We have no test on magnets, and in our tests on 54 other crystals with direct gaps over 1.2 eV, it missed the refractive index measured below the gap by 3% on average."}, "notes": ["In a magnet one shift for all transitions is crude, and those within an ion's own shell, which colour many such crystals, are missing.", "The onsets share the error of HSE06's gap. In our tests on 44 magnetic insulators of 3d metals, HSE06 missed the measured gap, mostly an edge of absorption, by 0.7 eV on average, and was usually too wide.", "The remaining notes are on the crystal's structure and ground state.", "Nearly all the compounds of Fr from which the hull is built are copies of like elements' compounds, so a missing competing phase is likelier than usual.", "In our tests on five chlorides and bromides, the gap in r²SCAN with a U was up to 1.5 eV too narrow. We have tested no fluoride, whose gap may be several eV too narrow.", "r²SCAN+U can choose the wrong magnetic order, or give one to a crystal that really has none."], "structure": {"cell": {"a": 7.257, "b": 7.466, "c": 10.472}, "sites": [["Fr", "4e", 0, 0.25, 0.6155], ["Co", "4a", 0, 0, 0], ["Ti", "4c", 0.25, 0.25, 0.25], ["O", "4e", 0, 0.25, 0.2889], ["F", "4e", 0, 0.25, 0.9291], ["F", "16j", 0.2107, 0.0659, 0.1224]], "relaxed_in": "r²SCAN+U (U = 2.3 eV on Co and 1.4 eV on Ti)", "starting_structure": "a guess, made by putting other elements into another crystal's structure, with its cell estimated from like compounds, by learned potentials and a fit to DFT's volumes"}, "values": {"refractive_index_at_long_wavelengths": 1.71, "electronic_permittivity": 2.93, "refractive_index_at_589_nm": 1.75, "refractive_index_at_589_nm_by_polarisation": {"along a": 1.94, "along b": 1.65, "along c": 1.65}, "birefringence_at_long_wavelengths": 0.245, "birefringence_at_589_nm": 0.295, "abbe_number": 24, "onset_of_direct_absorption_at_1_per_μm_eV": 3.79, "onset_above_band_gap_eV": 0.17, "onset_of_direct_absorption_at_10_per_μm_eV": 4.58, "direct_absorption_at_589_nm_per_μm": 0, "efficiency_of_an_ideal_solar_cell_0.5_μm_thick_by_direct_absorption_percent": 0.4}, "ground_state": {"method": "r²SCAN+U", "program": "dft", "energy_above_hull_meV_per_atom": 17, "magnetic_order": "antiferromagnetic"}, "notes_on_the_results": {"notes": ["Every transition is moved up by 0.79 eV, which makes the least direct gap 3.63 eV, as in HSE06. That is also its band gap, to within 0.02 eV.", "The transition across r²SCAN+U's least direct gap is forbidden or nearly so: its Kane energy 2|p|²/m is under 0.01 eV. The first transition at that point whose mean Kane energy is 1 eV or more lies 0.95 eV higher.", "Some polarisation reaches 1 per μm at 3.73 eV, and at 3.96 eV all of them do, a spread of 0.23 eV. By axis, it is first reached at 3.77 eV along a, 3.96 eV along b and 3.73 eV along c. In between, the strongest absorption falls back to 0.97 per μm, at 3.76 eV.", "Up to 11 eV, the mean ε₂, smoothed by 0.1 eV, has peaks of 4.2 at 4.8 eV, 1.6 at 5.9 eV and 2.1 at 7.4 eV."]}, "run_times": {"this_property": ["HSE06 single point with band energies (36 atoms, 8 k-points, bands at 1 k-point, spin-polarised): 98 s on 32 vCPUs (Intel Xeon).", "r²SCAN+U single point with independent-particle optics, 2 runs (36 atoms, 72 k-points, spin-polarised): 61 s (1 k-point for the optics, 99 empty bands) and 73 min (157 empty bands, k·p interpolation between the k-points) on 16 vCPUs.", "Together these used 21 vCPU-hours."]}}